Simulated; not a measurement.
{"formula": "ScNi4Sn", "space_group": "F-43m", "property": "surface energy and work function", "of": {"face": "(1 1 1)", "terminations": ["half a plane of Sn, with Ni at 0.49 Å beneath it as cut", "half a plane of Sn, with 3 Ni at 1.48 Å beneath it as cut"]}, "method": {"name": "r²SCAN on a slab", "program": "dft", "known_error": "In our r²SCAN tests, work functions were 0.2 eV too low on average and up to 0.7 (37 faces of 16 crystals), and five elements' mean surface energies within 21% of measurement; compounds' are untested."}, "notes": ["The slab has no spin, so any moment that Ni would take up at the face is left out.", "The surface stress is rough: in our test on one face of a metal, it went from 0.8 to 1.9 N/m with the mesh and the thickness.", "The cut leaves half of one plane on each side, and a face that ends in a whole plane can have very different values.", "The cut breaks 29.6 Ni–Sn (2.83 Å), 14.8 Ni–Ni (2.42 Å), 14.8 Sc–Ni (2.83 Å) and 9.9 Sc–Sn (2.96 Å) bonds per nm², for the two new faces together.", "The slab's two sides differ, so its energy and stress are their means, and any pair of numbers is in the order of the terminations.", "The slab is bare and stoichiometric. A learned potential (PET-OMat) chose its cut and starting positions, from which r²SCAN relaxed it, with its middle held. A reconstruction may have been missed, and no other thickness was tried.", "The values leave out spin–orbit coupling."], "values": {"mean_surface_energy_J_per_m2": 1.79, "work_function_eV": [4.11, 4.69], "mean_tensile_surface_stress_averaged_over_directions_N_per_m": 1.7, "outer_atoms_move_out_from_slab_middle_A": [{"Sn": -0.07}, {"Sn": -0.14}]}, "structure": {"cell": {"a": 6.837}, "sites": [["Sc", "4a", 0, 0, 0], ["Ni", "16e", 0.6249, 0.6249, 0.6249], ["Sn", "4c", 0.25, 0.25, 0.25]], "relaxed_in": "r²SCAN", "starting_structure": "a measured one from the Crystallography Open Database", "slab": {"atoms": 48, "thickness_A": 15.8, "surface_cell": {"a": 4.83, "b": 8.37, "gamma": 90.0}}}, "ground_state": {"method": "r²SCAN", "program": "dft", "energy_above_hull_meV_per_atom": 0, "magnetic_order": "none"}, "notes_on_the_results": {"notes": ["Another cut of this face gives 1.65 J/m², as the mean of its two sides."]}, "run_times": {"this_property": ["The learned potential PET-OMat, first guess at the structure, which DFT may not use (6 atoms): 9 s on 4 vCPUs (AMD EPYC).", "The learned potential PET-OMat, screening and relaxations of candidate slabs, 3 runs (at most 112 atoms): from 44 s (1 face) to 3.9 min (7 faces) on 16 vCPUs (AMD EPYC), summing to 5.4 min.", "r²SCAN relaxation in a fixed cell, 6 runs (cell with vacuum): from 36 s (24 atoms, 64 k-points, 4 steps) to 3.2 min (48 atoms, 40 k-points, 5 steps) on 16 vCPUs, summing to 8.8 min.", "r²SCAN single point, 8 runs: from 20 s (24 atoms, 144 k-points, cell with vacuum) to 3.2 min (48 atoms, 84 k-points, cell with vacuum) on 16 vCPUs, summing to 14 min.", "r²SCAN single point, 3 runs (6 atoms): from 90 s (2,448 k-points) to 2.0 min (2,592 k-points) on 4 vCPUs (Intel Xeon), summing to 5.1 min.", "Together these used 7.9 vCPU-hours.", "These runs were for 6 cuts of its faces together."]}}